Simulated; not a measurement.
{"formula": "PtCu2Zn3", "space_group": "P-3m1", "property": "relaxed structure and formation energy", "method": {"name": "r²SCAN", "program": "our DFT code", "known_error": "On alloys and other crystals with few anions or none in our tests, it missed measured formation enthalpies by 0.05 eV per atom and volumes by 1.5% on average. Its competing phases and elements may have used any of our builds. Put on one zero, their energies agreed within 0.13 meV per atom in nine of ten, but about one magnetic run in fifty ended in another state."}, "notes": ["A learned potential took the relaxation's first steps, and DFT finished it. No distortion of lower symmetry was looked for, except any that an order of spins or orbitals brings, so the crystal may be unstable against one.", "The values with spin–orbit coupling rest on a further run, with no atom moved. All the others leave it out. In our tests on six compounds, our DFT code and VASP differed by 0.01 eV per atom on average in the coupling's effect on the formation energy.", "The hull is built from a list of measured and predicted phases of these elements, in the same method. Most of those were relaxed by a learned potential and then loosely by DFT, which in a few left the potential's cell as it was.", "In our tests the cohesive energies of 22 transition metals missed by 0.4 eV per atom on average, and a compound carries its elements' errors in proportion.", "The states at the Fermi level are averaged over about 0.1 eV.", "A label such as Cu1 counts that element's sites, in the structure's order.", "The formation energy is relative to fcc Pt, fcc Cu and hcp Zn.", "Our list of phases has no other structure of this formula, so none was compared."], "values": {"formation_energy_eV_per_atom": -0.285, "energy_above_hull_meV_per_atom": 21, "cohesive_energy_eV_per_atom": 3.27, "band_gap_eV": 0.0, "states_at_fermi_level_per_eV_per_atom": 0.27, "unenhanced_sommerfeld_coefficient_mJ_per_K2_per_mol_of_atoms": 0.64, "density_g_per_cm3": 10.92, "volume_Å3_per_atom": 13.14, "magnetic_order": "none", "formation_energy_with_spin_orbit_eV_per_atom": -0.273, "band_gap_with_spin_orbit_eV": 0.0, "states_at_fermi_level_with_spin_orbit_per_eV_per_atom": 0.28, "dimensions_of_bonding": 3, "is_polar": false, "nearest_neighbours_Å": {"Cu–Zn": 2.51, "Pt–Zn": 2.58}, "neighbours": {"Pt": "8 Zn at 2.58 to 2.61 Å and 6 Cu (3 at 2.95 and 3 at 2.99 Å)", "Cu1": "8 Zn (6 at 2.57 and 2 at 2.64 Å) and 6 Pt at 2.99 Å", "Cu2": "8 Zn (2 at 2.52 and 6 at 2.55 Å) and 6 Cu at 2.97 Å", "Cu3": "8 Zn at 2.51 to 2.60 Å, 3 Pt at 2.95 Å and 3 Cu at 2.97 Å", "Zn1": "5 Cu (1 at 2.52, 3 at 2.55 and 1 at 2.64 Å), 3 Pt at 2.58 Å and 6 Zn (3 at 2.98 and 3 at 3.02 Å)", "Zn2": "7 Cu (1 at 2.51, 3 at 2.55 and 3 at 2.59 Å), 1 Pt at 2.61 Å and 6 Zn (3 at 2.90 and 3 at 2.98 Å)", "Zn3": "4 Cu (3 at 2.57 and 1 at 2.60 Å), 4 Pt (3 at 2.59 and 1 at 2.60 Å) and 6 Zn (3 at 2.95 and 3 at 3.02 Å)"}, "lowest_mixture_of_other_formulas": [{"formula": "Cu3Zn", "space_group": "Pm-3m", "share_of_atoms": 0.333, "formation_energy_eV_per_atom": -0.076, "structure_is_by_analogy": true}, {"formula": "PtZn3", "space_group": "I4/mmm", "share_of_atoms": 0.333, "formation_energy_eV_per_atom": -0.441, "structure_is_from": "the Materials Project"}, {"formula": "PtCuZn2", "space_group": "I4/mmm", "share_of_atoms": 0.333, "formation_energy_eV_per_atom": -0.401, "structure_is_from": "Alexandria"}], "energy_above_that_mixture_meV_per_atom": 21}, "structure": {"cell": {"a": 4.198, "c": 10.328}, "sites": [["Pt", "2d", "1/3", "2/3", 0.1701], ["Cu", "1a", 0, 0, 0], ["Cu", "1b", 0, 0, 0.5], ["Cu", "2d", "1/3", "2/3", 0.6662], ["Zn", "2c", 0, 0, 0.256], ["Zn", "2d", "1/3", "2/3", 0.4233], ["Zn", "2d", "1/3", "2/3", 0.9184]], "relaxed_in": "r²SCAN", "before_relaxation": {"source": "a calculated one from the Alexandria database", "space_group": "P-3m1", "cell": {"a": 4.257, "c": 10.481}, "sites": [["Pt", "2d", "1/3", "2/3", 0.1696], ["Cu", "1a", 0, 0, 0], ["Cu", "1b", 0, 0, 0.5], ["Cu", "2d", "1/3", "2/3", 0.6666], ["Zn", "2c", 0, 0, 0.255], ["Zn", "2d", "1/3", "2/3", 0.4215], ["Zn", "2d", "1/3", "2/3", 0.9185]]}}, "notes_on_the_results": {"notes": ["No lower state came from starting with parallel or opposed spins."]}, "run_times": {"relaxation_and_ground_state": ["The learned potential PET-MAD, first guess at the structure, which DFT may not use (12 atoms): 13 s on 4 vCPUs (AMD EPYC).", "Our DFT code, r²SCAN single point, 8 runs (12 atoms): from 12 s (72 k-points, spin-polarised) to 26 s (576 k-points) on 4 vCPUs (AMD EPYC), summing to 2.4 min.", "Our DFT code, r²SCAN single point, 4 runs (24 atoms, 144 k-points, spin-polarised, light settings): 15 to 29 s each on 16 vCPUs (AMD EPYC), summing to 87 s.", "Our DFT code, r²SCAN relaxation (12 atoms, 243 k-points, 4 steps): 10 s on 16 vCPUs (AMD EPYC).", "Our DFT code, r²SCAN single point with band energies (12 atoms, 400 k-points, bands at 192 k-points): 17 s on 16 vCPUs (AMD EPYC).", "Our DFT code, r²SCAN single point with density of states (12 atoms, 144 k-points, 1,152-point k-mesh for the density of states): 9 s on 16 vCPUs (AMD EPYC).", "Our DFT code, r²SCAN+SOC single point with density of states (12 atoms, 144 k-points, 1,152-point k-mesh for the density of states): 23 s on 16 vCPUs (AMD EPYC).", "Together these used 49 vCPU-minutes."]}}